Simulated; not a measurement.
{"formula": "CaNb2O6", "space_group": "C2/m", "property": "spin–orbit splittings at the band edges", "method": {"name": "r²SCAN with spin–orbit coupling", "program": "dft", "known_error": "In our tests on 11 semiconductors with no atom heavier than tellurium, r²SCAN's split-off energies were typically 5% under the measured ones (in Carrier and Wei, arXiv:cond-mat/0403409), while its gaps are usually too narrow, and its spin splittings have had only one test against measurement (Sakano et al., arXiv:1205.3005)."}, "notes": ["The bands, and so the gap, were made self-consistent with spin–orbit coupling, with no atom moved.", "The crystal has an inversion, which with time reversal keeps every level twofold, so no band's spins are split.", "Coordinates of k are in the reciprocal axes of the conventional cell.", "The remaining notes are on the crystal's structure and ground state.", "In a wide-gap oxide of Ti, V, Nb, Ta, Mo or W, the gap in r²SCAN is typically 0 to 15% below the measured edge of absorption, by our tests."], "structure": {"cell": {"a": 9.99, "b": 3.816, "c": 7.229, "beta": 115.85}, "sites": [["Ca", "2a", 0, 0, 0], ["Nb", "4i", 0.1799, 0, 0.6305], ["O", "4i", 0.0182, 0, 0.6888], ["O", "4i", 0.2994, 0, 0.432], ["O", "4i", 0.3377, 0, 0.8803]], "relaxed_in": "r²SCAN", "starting_structure": "a calculated one from the Alexandria database"}, "values": {"r²SCAN_gap_without_the_coupling_eV": 4.18, "r²SCAN_gap_with_the_coupling_eV": 4.18, "valence_top_at": "near k = (1, 0.08, 0)", "conduction_bottom_at": "zone-boundary point k = (1, 0, 0)", "valence_spin_splitting_meV": 0, "valence_spin_splitting_coefficient_α_eV_Å": 0, "conduction_spin_splitting_meV": 0, "conduction_spin_splitting_coefficient_α_eV_Å": 0}, "ground_state": {"method": "r²SCAN", "program": "dft", "energy_above_hull_meV_per_atom": 16, "magnetic_order": "none"}, "notes_on_the_results": {"notes": ["Without the coupling, neither edge is a threefold level that lies clear of the other bands, so no split-off energy is given.", "The remaining notes are on the crystal's structure and ground state.", "The crystal lies 16 meV per atom above another structure of this formula, a measured one (COD 9000191) in space group Pbcn."]}, "run_times": {"this_property": ["r²SCAN+SOC single point with band energies (9 atoms, 72 k-points, with a search for the band edges over many further k-points): 36 s on 16 vCPUs (AMD EPYC)."]}}